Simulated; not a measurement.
{"material": "amorphous Al₀.₉Si₀.₁O₁.₁₃N₀.₂₈ on GaN", "family": "amorphous insulators on GaN and silicon carbide", "design": {"channel": "GaN", "host": "Al", "guest": "Si", "share": 0.1, "nitrogen": 0.2}, "what": "one periodic stack of amorphous Al₀.₉Si₀.₁O₁.₁₃N₀.₂₈ and GaN(0001), with two interfaces", "formula": "Al52Ga120H18N138O72Si6", "method": "Quenched from the melt with the learned potential PET-MAD, and partly relaxed in r²SCAN with the channel's inner planes held. The barriers use this stack's line-up, HSE06 edges for the channel, and dielectric-dependent PBE0 edges for the vibrating glass. The channel is two mirrored halves, whose backs are capped with hydrogen and face each other across a gap.", "check_against_measurements": {"summary": "Barriers for holes were compared with 18 photoemission values from three groups, mostly of simple oxides on GaN. A change of insulator within one group's values was 0.63 eV off, against 1.03 eV for predicting no change, but among the metal oxides alone it was hardly better than predicting no change. Barriers for electrons failed the same check (1.6 eV off, no better than no change), and oxynitrides, the interface's own dipole and the other properties are unchecked.", "properties": {"barrier for holes": {"bar": "missed, with an error in a change of 0.63 eV, where 0.5 was allowed and predicting no change gives 1.03", "least_change_taken_as_resolved": "0.65 eV"}}, "failed": {"barrier for electrons": "an error in a change of 1.63 eV, against a bar of 0.50 and 1.60 for predicting no change"}}, "known_limit": "Against 12 measured cases on GaN and SiC, ten of this method's conduction edges were within about 0.8 eV, as often high as low. MgO's was about 3 eV too low, and that of an oxide of Al and Ti 1.5 eV too high. So a change in the barrier for electrons between insulators was no better than predicting none.", "caveats": ["By our own rule, a cell is partly crystallised if its cations' strongest Bragg peak is over half a perfect crystal's. Glassy ones have 0.15 to 0.4 of it, and some lie between.", "The hybrid's gaps of these glasses can miss those of real films by about 2 eV either way. Silica's is 9.9 eV against a measured 8.9 (Afanas'ev and Stesmans, 2000), and MgO's barriers on GaN are 2.3 eV for holes and 0.1 for electrons, against a measured 1.2 and 2.8 (Supardan and colleagues, 2019)."], "against_photoemission": "This very pair wasn't compared. In the check's Al₂O₃ on GaN, the insulator's conduction edge over the channel's valence edge is 0.13 eV above the median of 3 series of measurements (whose values span 0.8 eV), and the barrier for holes is within 0.1 eV of the median of 2 series of measurements (whose values span 0.8 eV). Nitrogen moves the valence edge, and this design may miss by another amount.", "quench_ps": 13.8, "partly_crystallised": false, "strongest_bragg_peak_of_the_cations": 0.321, "barriers_ev": {"electrons": 2.897, "holes": 0.028}, "r2scan_gap_at_one_k_point_ev": 0.505, "largest_force_left_ev_angstrom": 0.132, "structure_from_learned_potential": {"lattice_angstrom": [[9.567, 5.524, 0.0], [-9.567, 5.524, 0.0], [0.0, 0.0, 47.647]], "sites_fractional": [["Ga", 0.0038, 0.5001, 0.5876], ["Ga", 0.1703, 0.8302, 0.5878], ["Ga", 0.9992, 0.0024, 0.5874], ["Ga", 0.1721, 0.3332, 0.588], ["Ga", 0.3347, 0.6632, 0.5886], ["Ga", 0.3298, 0.1634, 0.5873], ["Ga", 0.5066, 0.5007, 0.5892], ["Ga", 0.6687, 0.8326, 0.5876], ["Ga", 0.5044, 0.006, 0.587], ["Ga", 0.6703, 0.3366, 0.5913], ["Ga", 0.8345, 0.6656, 0.5859], ["Ga", 0.8299, 0.1613, 0.5893], ["N", 0.17, 0.6646, 0.5747], ["N", 0.3332, 0.9983, 0.5745], ["N", 0.1666, 0.1664, 0.5741], ["N", 0.3379, 0.5003, 0.5751], ["N", 0.4999, 0.8337, 0.5767], ["N", 0.5011, 0.3301, 0.5764], ["N", 0.6683, 0.6667, 0.5739], ["N", 0.8325, 0.9992, 0.5742], ["N", 0.6706, 0.1726, 0.5749], ["N", 0.8361, 0.4978, 0.5748], ["N", 0.0046, 0.8356, 0.5762], ["N", 0.0013, 0.3303, 0.5772], ["Ga", 0.1673, 0.6663, 0.5338], ["Ga", 0.3333, 0.9999, 0.5338], ["Ga", 0.1668, 0.1668, 0.5336], ["Ga", 0.3343, 0.5001, 0.5342], ["Ga", 0.4999, 0.8332, 0.5345], ["Ga", 0.5009, 0.3332, 0.5348], ["Ga", 0.6662, 0.6664, 0.5336], ["Ga", 0.833, 0.0002, 0.5338], ["Ga", 0.6678, 0.1685, 0.5343], ["Ga", 0.8329, 0.4985, 0.534], ["Ga", 0.0009, 0.834, 0.5342], ["Ga", 0.9999, 0.3324, 0.5348], ["N", 0.0, 0.5, 0.5209], ["N", 0.1667, 0.8333, 0.5209], ["N", 0.0, 0.0, 0.5209], ["N", 0.1667, 0.3333, 0.5209], ["N", 0.3333, 0.6667, 0.5209], ["N", 0.3333, 0.1667, 0.5209], ["N", 0.5, 0.5, 0.5209], ["N", 0.6667, 0.8333, 0.5209], ["N", 0.5, 0.0, 0.5209], ["N", 0.6667, 0.3333, 0.5209], ["N", 0.8333, 0.6667, 0.5209], ["N", 0.8333, 0.1667, 0.5209], ["Ga", 0.0, 0.5, 0.4798], ["Ga", 0.1667, 0.8333, 0.4798], ["Ga", 0.0, 0.0, 0.4798], ["Ga", 0.1667, 0.3333, 0.4798], ["Ga", 0.3333, 0.6667, 0.4798], ["Ga", 0.3333, 0.1667, 0.4798], ["Ga", 0.5, 0.5, 0.4798], ["Ga", 0.6667, 0.8333, 0.4798], ["Ga", 0.5, 0.0, 0.4798], ["Ga", 0.6667, 0.3333, 0.4798], ["Ga", 0.8333, 0.6667, 0.4798], ["Ga", 0.8333, 0.1667, 0.4798], ["N", 0.1667, 0.6667, 0.4664], ["N", 0.3333, 1.0, 0.4664], ["N", 0.1667, 0.1667, 0.4664], ["N", 0.3333, 0.5, 0.4664], ["N", 0.5, 0.8333, 0.4664], ["N", 0.5, 0.3333, 0.4664], ["N", 0.6667, 0.6667, 0.4664], ["N", 0.8333, 1.0, 0.4664], ["N", 0.6667, 0.1667, 0.4664], ["N", 0.8333, 0.5, 0.4664], ["N", 0.0, 0.8333, 0.4664], ["N", 1.0, 0.3333, 0.4664], ["Ga", 0.1667, 0.6667, 0.4253], ["Ga", 0.3333, 1.0, 0.4253], ["Ga", 0.1667, 0.1667, 0.4253], ["Ga", 0.3333, 0.5, 0.4253], ["Ga", 0.5, 0.8333, 0.4253], ["Ga", 0.5, 0.3333, 0.4253], ["Ga", 0.6667, 0.6667, 0.4253], ["Ga", 0.8333, 1.0, 0.4253], ["Ga", 0.6667, 0.1667, 0.4253], ["Ga", 0.8333, 0.5, 0.4253], ["Ga", 0.0, 0.8333, 0.4253], ["Ga", 1.0, 0.3333, 0.4253], ["N", 0.0, 0.5, 0.4119], ["N", 0.1667, 0.8333, 0.4119], ["N", 0.0, 0.0, 0.4119], ["N", 0.1667, 0.3333, 0.4119], ["N", 0.3333, 0.6667, 0.4119], ["N", 0.3333, 0.1667, 0.4119], ["N", 0.5, 0.5, 0.4119], ["N", 0.6667, 0.8333, 0.4119], ["N", 0.5, 0.0, 0.4119], ["N", 0.6667, 0.3333, 0.4119], ["N", 0.8333, 0.6667, 0.4119], ["N", 0.8333, 0.1667, 0.4119], ["Ga", 0.0, 0.5, 0.3708], ["Ga", 0.1667, 0.8333, 0.3708], ["Ga", 0.0, 0.0, 0.3708], ["Ga", 0.1667, 0.3333, 0.3708], ["Ga", 0.3333, 0.6667, 0.3708], ["Ga", 0.3333, 0.1667, 0.3708], ["Ga", 0.5, 0.5, 0.3708], ["Ga", 0.6667, 0.8333, 0.3708], ["Ga", 0.5, 0.0, 0.3708], ["Ga", 0.6667, 0.3333, 0.3708], ["Ga", 0.8333, 0.6667, 0.3708], ["Ga", 0.8333, 0.1667, 0.3708], ["N", 0.1667, 0.6667, 0.3574], ["N", 0.3333, 1.0, 0.3574], ["N", 0.1667, 0.1667, 0.3574], ["N", 0.3333, 0.5, 0.3574], ["N", 0.5, 0.8333, 0.3574], ["N", 0.5, 0.3333, 0.3574], ["N", 0.6667, 0.6667, 0.3574], ["N", 0.8333, 1.0, 0.3574], ["N", 0.6667, 0.1667, 0.3574], ["N", 0.8333, 0.5, 0.3574], ["N", 0.0, 0.8333, 0.3574], ["N", 1.0, 0.3333, 0.3574], ["H", 0.3333, 1.0, 0.336], ["H", 0.1667, 0.1667, 0.336], ["H", 0.3333, 0.5, 0.336], ["H", 0.5, 0.8333, 0.336], ["H", 0.6667, 0.6667, 0.336], ["H", 0.6667, 0.1667, 0.336], ["H", 0.8333, 0.5, 0.336], ["H", 0.0, 0.8333, 0.336], ["H", 1.0, 0.3333, 0.336], ["Ga", 0.0018, 0.5081, 0.0001], ["Ga", 0.1687, 0.8438, 0.0006], ["Ga", 0.9992, 0.0103, 0.9993], ["Ga", 0.1591, 0.3379, 0.9931], ["Ga", 0.334, 0.6723, 0.0016], ["Ga", 0.332, 0.1727, 0.0001], ["Ga", 0.4984, 0.5052, 0.0019], ["Ga", 0.6651, 0.8388, 0.0012], ["Ga", 0.5057, 0.0161, 0.9956], ["Ga", 0.666, 0.345, 0.9999], ["Ga", 0.8377, 0.6745, 0.0026], ["Ga", 0.8336, 0.1701, 0.0033], ["N", 0.1689, 0.6761, 0.0132], ["N", 0.3373, 0.0061, 0.0126], ["N", 0.1648, 0.1772, 0.0119], ["N", 0.3273, 0.5003, 0.0123], ["N", 0.5, 0.843, 0.0124], ["N", 0.4946, 0.3379, 0.0145], ["N", 0.6681, 0.673, 0.0139], ["N", 0.8318, 0.9979, 0.0152], ["N", 0.6683, 0.1769, 0.0137], ["N", 0.8373, 0.5074, 0.0142], ["N", 0.003, 0.8445, 0.0135], ["N", 0.0012, 0.3413, 0.0128], ["Ga", 0.1667, 0.6679, 0.0547], ["Ga", 0.335, 0.001, 0.054], ["Ga", 0.1665, 0.1692, 0.0534], ["Ga", 0.331, 0.4981, 0.0538], ["Ga", 0.5002, 0.8357, 0.0541], ["Ga", 0.4992, 0.3333, 0.0549], ["Ga", 0.6668, 0.6676, 0.0551], ["Ga", 0.8336, 0.999, 0.0555], ["Ga", 0.666, 0.1675, 0.0543], ["Ga", 0.8338, 0.4997, 0.0549], ["Ga", 0.001, 0.8356, 0.0547], ["Ga", 0.0018, 0.335, 0.054], ["N", 0.0, 0.5, 0.0679], ["N", 0.1667, 0.8333, 0.0679], ["N", 0.0, 0.0, 0.0679], ["N", 0.1667, 0.3333, 0.0679], ["N", 0.3333, 0.6667, 0.0679], ["N", 0.3333, 0.1667, 0.0679], ["N", 0.5, 0.5, 0.0679], ["N", 0.6667, 0.8333, 0.0679], ["N", 0.5, 0.0, 0.0679], ["N", 0.6667, 0.3333, 0.0679], ["N", 0.8333, 0.6667, 0.0679], ["N", 0.8333, 0.1667, 0.0679], ["Ga", 0.0, 0.5, 0.109], ["Ga", 0.1667, 0.8333, 0.109], ["Ga", 0.0, 0.0, 0.109], ["Ga", 0.1667, 0.3333, 0.109], ["Ga", 0.3333, 0.6667, 0.109], ["Ga", 0.3333, 0.1667, 0.109], ["Ga", 0.5, 0.5, 0.109], ["Ga", 0.6667, 0.8333, 0.109], ["Ga", 0.5, 0.0, 0.109], ["Ga", 0.6667, 0.3333, 0.109], ["Ga", 0.8333, 0.6667, 0.109], ["Ga", 0.8333, 0.1667, 0.109], ["N", 0.1667, 0.6667, 0.1225], ["N", 0.3333, 1.0, 0.1225], ["N", 0.1667, 0.1667, 0.1225], ["N", 0.3333, 0.5, 0.1225], ["N", 0.5, 0.8333, 0.1225], ["N", 0.5, 0.3333, 0.1225], ["N", 0.6667, 0.6667, 0.1225], ["N", 0.8333, 1.0, 0.1225], ["N", 0.6667, 0.1667, 0.1225], ["N", 0.8333, 0.5, 0.1225], ["N", 0.0, 0.8333, 0.1225], ["N", 1.0, 0.3333, 0.1225], ["Ga", 0.1667, 0.6667, 0.1635], ["Ga", 0.3333, 1.0, 0.1635], ["Ga", 0.1667, 0.1667, 0.1635], ["Ga", 0.3333, 0.5, 0.1635], ["Ga", 0.5, 0.8333, 0.1635], ["Ga", 0.5, 0.3333, 0.1635], ["Ga", 0.6667, 0.6667, 0.1635], ["Ga", 0.8333, 1.0, 0.1635], ["Ga", 0.6667, 0.1667, 0.1635], ["Ga", 0.8333, 0.5, 0.1635], ["Ga", 0.0, 0.8333, 0.1635], ["Ga", 1.0, 0.3333, 0.1635], ["N", 0.0, 0.5, 0.177], ["N", 0.1667, 0.8333, 0.177], ["N", 0.0, 0.0, 0.177], ["N", 0.1667, 0.3333, 0.177], ["N", 0.3333, 0.6667, 0.177], ["N", 0.3333, 0.1667, 0.177], ["N", 0.5, 0.5, 0.177], ["N", 0.6667, 0.8333, 0.177], ["N", 0.5, 0.0, 0.177], ["N", 0.6667, 0.3333, 0.177], ["N", 0.8333, 0.6667, 0.177], ["N", 0.8333, 0.1667, 0.177], ["Ga", 0.0, 0.5, 0.218], ["Ga", 0.1667, 0.8333, 0.218], ["Ga", 0.0, 0.0, 0.218], ["Ga", 0.1667, 0.3333, 0.218], ["Ga", 0.3333, 0.6667, 0.218], ["Ga", 0.3333, 0.1667, 0.218], ["Ga", 0.5, 0.5, 0.218], ["Ga", 0.6667, 0.8333, 0.218], ["Ga", 0.5, 0.0, 0.218], ["Ga", 0.6667, 0.3333, 0.218], ["Ga", 0.8333, 0.6667, 0.218], ["Ga", 0.8333, 0.1667, 0.218], ["N", 0.1667, 0.6667, 0.2315], ["N", 0.3333, 1.0, 0.2315], ["N", 0.1667, 0.1667, 0.2315], ["N", 0.3333, 0.5, 0.2315], ["N", 0.5, 0.8333, 0.2315], ["N", 0.5, 0.3333, 0.2315], ["N", 0.6667, 0.6667, 0.2315], ["N", 0.8333, 1.0, 0.2315], ["N", 0.6667, 0.1667, 0.2315], ["N", 0.8333, 0.5, 0.2315], ["N", 0.0, 0.8333, 0.2315], ["N", 1.0, 0.3333, 0.2315], ["H", 0.3333, 1.0, 0.2529], ["H", 0.1667, 0.1667, 0.2529], ["H", 0.3333, 0.5, 0.2529], ["H", 0.5, 0.8333, 0.2529], ["H", 0.6667, 0.6667, 0.2529], ["H", 0.6667, 0.1667, 0.2529], ["H", 0.8333, 0.5, 0.2529], ["H", 0.0, 0.8333, 0.2529], ["H", 1.0, 0.3333, 0.2529], ["O", 0.781, 0.1199, 0.6267], ["Al", 0.3353, 0.0012, 0.6392], ["Al", 0.5584, 0.3524, 0.7823], ["O", 0.6936, 0.3109, 0.769], ["Al", 0.8582, 0.5194, 0.641], ["Si", 0.2093, 0.6431, 0.7167], ["N", 0.1897, 0.5967, 0.9058], ["O", 0.9027, 0.2606, 0.764], ["Al", 0.8264, 0.6759, 0.8924], ["O", 0.3461, 0.9882, 0.6738], ["O", 0.1733, 0.111, 0.7913], ["O", 0.6484, 0.4425, 0.8114], ["O", 0.8554, 0.0039, 0.7799], ["O", 0.1301, 0.8546, 0.9597], ["Al", 0.3314, 0.5645, 0.8922], ["Al", 0.1445, 0.442, 0.7998], ["O", 0.3113, 0.9182, 0.8737], ["O", 0.925, 0.5948, 0.6738], ["Al", 0.3589, 0.4732, 0.7467], ["Al", 0.9947, 0.6821, 0.9465], ["O", 0.6927, 0.8285, 0.6258], ["O", 0.6926, 0.6022, 0.9155], ["Al", 0.4353, 0.9265, 0.8014], ["O", 0.7262, 0.0589, 0.8671], ["O", 0.2737, 0.8142, 0.7247], ["O", 0.3639, 0.4808, 0.6776], ["Si", 0.1655, 0.0164, 0.9482], ["Si", 0.567, 0.2297, 0.6977], ["Al", 0.5515, 0.7665, 0.8476], ["O", 0.574, 0.6359, 0.8277], ["Al", 0.8742, 0.0931, 0.7469], ["O", 0.9505, 0.6326, 0.911], ["O", 0.7578, 0.5431, 0.8653], ["O", 0.9802, 0.8487, 0.7741], ["N", 0.8508, 0.6753, 0.7209], ["O", 0.6429, 0.2246, 0.862], ["Al", 0.0141, 0.7643, 0.845], ["Al", 0.3187, 0.3016, 0.6938], ["Al", 0.5664, 0.4059, 0.6527], ["Al", 0.6874, 0.0232, 0.9473], ["O", 0.2796, 0.3988, 0.8803], ["O", 0.1428, 0.9087, 0.827], ["Al", 0.2701, 0.1692, 0.7578], ["O", 0.9639, 0.0611, 0.8924], ["Al", 0.8246, 0.9737, 0.8684], ["Al", 0.8908, 0.1188, 0.8094], ["N", 0.1183, 0.3456, 0.9532], ["Al", 0.6758, 0.5414, 0.9486], ["O", 0.5641, 0.8179, 0.6906], ["O", 0.1819, 0.4097, 0.7649], ["O", 0.6344, 0.1398, 0.6787], ["N", 0.0624, 0.2719, 0.8206], ["O", 0.8935, 0.9858, 0.8309], ["Al", 0.5926, 0.2256, 0.9429], ["N", 0.6923, 0.3503, 0.633], ["Al", 0.9068, 0.7442, 0.6847], ["Al", 0.3057, 0.0198, 0.8471], ["O", 0.4675, 0.6489, 0.916], ["N", 0.7035, 0.3841, 0.71], ["O", 0.3028, 0.6195, 0.6286], ["O", 0.0166, 0.5367, 0.627], ["O", 0.2969, 0.2968, 0.7315], ["O", 0.8416, 0.1104, 0.9678], ["Al", 0.6985, 0.6827, 0.6428], ["Al", 0.4263, 0.5073, 0.8099], ["O", 0.2142, 0.8251, 0.6266], ["Si", 0.34, 0.3112, 0.8652], ["Al", 0.1772, 0.1963, 0.8235], ["Al", 0.6255, 0.09, 0.8398], ["O", 0.496, 0.1156, 0.7237], ["O", 0.5348, 0.5677, 0.9631], ["O", 0.2041, 0.6911, 0.6806], ["N", 0.042, 0.5257, 0.7252], ["Al", 0.6289, 0.1488, 0.7491], ["O", 0.5016, 0.0526, 0.6247], ["O", 0.8666, 0.7298, 0.8223], ["O", 0.9951, 0.0455, 0.6252], ["O", 0.3411, 0.6497, 0.9616], ["N", 0.3218, 0.5934, 0.725], ["O", 0.6243, 0.8359, 0.9579], ["O", 0.387, 0.6974, 0.8655], ["Al", 0.1552, 0.9255, 0.789], ["Al", 0.8346, 0.972, 0.6458], ["Al", 0.8895, 0.5259, 0.7113], ["O", 0.426, 0.1958, 0.7705], ["Al", 0.4661, 0.6434, 0.7012], ["O", 0.1744, 0.0147, 0.9153], ["N", 0.5192, 0.5161, 0.6286], ["Al", 0.8313, 0.3264, 0.7901], ["O", 0.0724, 0.8671, 0.6981], ["Al", 0.0152, 0.5395, 0.889], ["O", 0.5211, 0.9999, 0.7685], ["Al", 0.3497, 0.4922, 0.6412], ["N", 0.6411, 0.3769, 0.9628], ["O", 0.2126, 0.3307, 0.6266], ["O", 0.4834, 0.3451, 0.8785], ["N", 0.9213, 0.3672, 0.875], ["N", 0.2236, 0.133, 0.858], ["Al", 0.9429, 0.3344, 0.8389], ["O", 0.277, 0.1142, 0.6256], ["O", 0.9513, 0.9986, 0.7259], ["O", 0.3096, 0.5656, 0.8097], ["N", 0.268, 0.8564, 0.7839], ["O", 0.0448, 0.5655, 0.9611], ["Al", 0.2605, 0.7464, 0.8764], ["O", 0.7176, 0.0691, 0.7303], ["Al", 0.9987, 0.8651, 0.7351], ["O", 0.352, 0.3493, 0.8302], ["O", 0.5287, 0.553, 0.7231], ["O", 0.9896, 0.457, 0.807], ["Al", 0.6655, 0.1698, 0.6421], ["O", 0.0856, 0.6648, 0.8599], ["Al", 0.9718, 0.1735, 0.9403], ["O", 0.8176, 0.6387, 0.624], ["O", 0.6955, 0.7997, 0.869], ["O", 0.5493, 0.8974, 0.8251], ["Al", 0.6756, 0.0001, 0.6952], ["O", 0.9689, 0.8302, 0.8753], ["O", 0.6739, 0.2865, 0.9106], ["Al", 0.7662, 0.2105, 0.8892], ["O", 0.004, 0.2319, 0.7206], ["O", 0.4529, 0.0601, 0.8257], ["Al", 0.1798, 0.6633, 0.6437], ["N", 0.1451, 0.1722, 0.6795], ["O", 0.6677, 0.5672, 0.6729], ["Al", 0.6452, 0.3621, 0.8791], ["Al", 0.156, 0.1606, 0.6421], ["O", 0.0305, 0.0366, 0.9582], ["O", 0.8045, 0.1319, 0.92], ["O", 0.8448, 0.6683, 0.9634], ["Al", 0.2247, 0.8628, 0.6935], ["N", 0.8459, 0.0568, 0.6788], ["N", 0.4625, 0.2776, 0.6794], ["Al", 0.0459, 0.3784, 0.7413], ["Al", 0.8879, 0.8789, 0.8012], ["Al", 0.1684, 0.5275, 0.943], ["O", 0.8463, 0.8228, 0.6615], ["Si", 0.9935, 0.1148, 0.6975], ["Al", 0.3484, 0.9514, 0.7515], ["N", 0.5498, 0.0565, 0.9569], ["O", 0.2003, 0.9939, 0.745], ["Si", 0.4941, 0.6784, 0.9481], ["N", 0.7826, 0.1956, 0.8174], ["Al", 0.6688, 0.5373, 0.7112], ["Al", 0.7046, 0.5849, 0.8326], ["O", 0.3091, 0.1347, 0.962], ["O", 0.4576, 0.456, 0.7764], ["Al", 0.0888, 0.0148, 0.8853]]}, "structure_after_r2scan": {"lattice_angstrom": [[9.567, 5.524, 0.0], [-9.567, 5.524, 0.0], [0.0, 0.0, 47.647]], "sites_fractional": [["Ga", 0.0038, 0.4977, 0.5878], ["Ga", 0.1704, 0.8274, 0.5883], ["Ga", 0.9989, 0.9996, 0.5877], ["Ga", 0.1722, 0.3304, 0.5885], ["Ga", 0.3345, 0.66, 0.5891], ["Ga", 0.3295, 0.1598, 0.5878], ["Ga", 0.5067, 0.4981, 0.5898], ["Ga", 0.67, 0.8305, 0.5885], ["Ga", 0.5044, 0.0034, 0.5874], ["Ga", 0.6699, 0.3329, 0.5918], ["Ga", 0.8343, 0.6623, 0.5865], ["Ga", 0.8301, 0.1595, 0.5897], ["N", 0.1705, 0.6625, 0.5748], ["N", 0.3331, 0.9955, 0.5746], ["N", 0.1666, 0.1637, 0.5743], ["N", 0.3379, 0.4977, 0.5752], ["N", 0.5006, 0.831, 0.5771], ["N", 0.5006, 0.3273, 0.5766], ["N", 0.6687, 0.6646, 0.5742], ["N", 0.8327, 0.997, 0.5744], ["N", 0.6699, 0.1696, 0.5749], ["N", 0.8359, 0.4949, 0.5748], ["N", 0.0044, 0.8326, 0.5764], ["N", 0.0021, 0.3285, 0.5771], ["Ga", 0.1674, 0.6662, 0.534], ["Ga", 0.3333, 0.9997, 0.534], ["Ga", 0.1668, 0.1666, 0.5339], ["Ga", 0.3343, 0.4998, 0.5345], ["Ga", 0.5, 0.8329, 0.5349], ["Ga", 0.5009, 0.3328, 0.5352], ["Ga", 0.6663, 0.6663, 0.534], ["Ga", 0.8329, 0.9999, 0.5341], ["Ga", 0.6676, 0.1683, 0.5345], ["Ga", 0.8328, 0.4982, 0.5342], ["Ga", 0.0008, 0.8336, 0.5345], ["Ga", 0.9999, 0.332, 0.535], ["N", 0.0, 0.5, 0.5209], ["N", 0.1667, 0.8333, 0.5209], ["N", 0.0, 0.0, 0.5209], ["N", 0.1667, 0.3333, 0.5209], ["N", 0.3333, 0.6667, 0.5209], ["N", 0.3333, 0.1667, 0.5209], ["N", 0.5, 0.5, 0.5209], ["N", 0.6667, 0.8333, 0.5209], ["N", 0.5, 0.0, 0.5209], ["N", 0.6667, 0.3333, 0.5209], ["N", 0.8333, 0.6667, 0.5209], ["N", 0.8333, 0.1667, 0.5209], ["Ga", 0.0, 0.5, 0.4798], ["Ga", 0.1667, 0.8333, 0.4798], ["Ga", 0.0, 0.0, 0.4798], ["Ga", 0.1667, 0.3333, 0.4798], ["Ga", 0.3333, 0.6667, 0.4798], ["Ga", 0.3333, 0.1667, 0.4798], ["Ga", 0.5, 0.5, 0.4798], ["Ga", 0.6667, 0.8333, 0.4798], ["Ga", 0.5, 0.0, 0.4798], ["Ga", 0.6667, 0.3333, 0.4798], ["Ga", 0.8333, 0.6667, 0.4798], ["Ga", 0.8333, 0.1667, 0.4798], ["N", 0.1667, 0.6667, 0.4664], ["N", 0.3333, 1.0, 0.4664], ["N", 0.1667, 0.1667, 0.4664], ["N", 0.3333, 0.5, 0.4664], ["N", 0.5, 0.8333, 0.4664], ["N", 0.5, 0.3333, 0.4664], ["N", 0.6667, 0.6667, 0.4664], ["N", 0.8333, 1.0, 0.4664], ["N", 0.6667, 0.1667, 0.4664], ["N", 0.8333, 0.5, 0.4664], ["N", 0.0, 0.8333, 0.4664], ["N", 1.0, 0.3333, 0.4664], ["Ga", 0.1667, 0.6667, 0.4253], ["Ga", 0.3333, 1.0, 0.4253], ["Ga", 0.1667, 0.1667, 0.4253], ["Ga", 0.3333, 0.5, 0.4253], ["Ga", 0.5, 0.8333, 0.4253], ["Ga", 0.5, 0.3333, 0.4253], ["Ga", 0.6667, 0.6667, 0.4253], ["Ga", 0.8333, 1.0, 0.4253], ["Ga", 0.6667, 0.1667, 0.4253], ["Ga", 0.8333, 0.5, 0.4253], ["Ga", 0.0, 0.8333, 0.4253], ["Ga", 1.0, 0.3333, 0.4253], ["N", 0.0, 0.5, 0.4119], ["N", 0.1667, 0.8333, 0.4119], ["N", 0.0, 0.0, 0.4119], ["N", 0.1667, 0.3333, 0.4119], ["N", 0.3333, 0.6667, 0.4119], ["N", 0.3333, 0.1667, 0.4119], ["N", 0.5, 0.5, 0.4119], ["N", 0.6667, 0.8333, 0.4119], ["N", 0.5, 0.0, 0.4119], ["N", 0.6667, 0.3333, 0.4119], ["N", 0.8333, 0.6667, 0.4119], ["N", 0.8333, 0.1667, 0.4119], ["Ga", 0.0, 0.5, 0.3708], ["Ga", 0.1667, 0.8333, 0.3708], ["Ga", 0.0, 0.0, 0.3708], ["Ga", 0.1667, 0.3333, 0.3708], ["Ga", 0.3333, 0.6667, 0.3708], ["Ga", 0.3333, 0.1667, 0.3708], ["Ga", 0.5, 0.5, 0.3708], ["Ga", 0.6667, 0.8333, 0.3708], ["Ga", 0.5, 0.0, 0.3708], ["Ga", 0.6667, 0.3333, 0.3708], ["Ga", 0.8333, 0.6667, 0.3708], ["Ga", 0.8333, 0.1667, 0.3708], ["N", 0.1667, 0.6667, 0.3574], ["N", 0.3333, 1.0, 0.3574], ["N", 0.1667, 0.1667, 0.3574], ["N", 0.3333, 0.5, 0.3574], ["N", 0.5, 0.8333, 0.3574], ["N", 0.5, 0.3333, 0.3574], ["N", 0.6667, 0.6667, 0.3574], ["N", 0.8333, 1.0, 0.3574], ["N", 0.6667, 0.1667, 0.3574], ["N", 0.8333, 0.5, 0.3574], ["N", 0.0, 0.8333, 0.3574], ["N", 1.0, 0.3333, 0.3574], ["H", 0.3333, 1.0, 0.336], ["H", 0.1667, 0.1667, 0.336], ["H", 0.3333, 0.5, 0.336], ["H", 0.5, 0.8333, 0.336], ["H", 0.6667, 0.6667, 0.336], ["H", 0.6667, 0.1667, 0.336], ["H", 0.8333, 0.5, 0.336], ["H", 0.0, 0.8333, 0.336], ["H", 1.0, 0.3333, 0.336], ["Ga", 0.9997, 0.504, 0.0002], ["Ga", 0.1662, 0.8395, 0.0003], ["Ga", 0.9969, 0.0059, 0.9995], ["Ga", 0.1566, 0.3331, 0.9936], ["Ga", 0.3322, 0.6688, 0.0015], ["Ga", 0.3292, 0.1683, 0.9998], ["Ga", 0.4957, 0.5008, 0.0021], ["Ga", 0.6635, 0.8348, 0.0009], ["Ga", 0.5035, 0.0115, 0.9957], ["Ga", 0.6638, 0.3407, 0.9996], ["Ga", 0.8357, 0.6707, 0.0025], ["Ga", 0.8306, 0.1662, 0.0036], ["N", 0.1674, 0.673, 0.0133], ["N", 0.3349, 0.0022, 0.0127], ["N", 0.1625, 0.1728, 0.0122], ["N", 0.3257, 0.4974, 0.0127], ["N", 0.4987, 0.8393, 0.0125], ["N", 0.4921, 0.3338, 0.0144], ["N", 0.6664, 0.6697, 0.014], ["N", 0.83, 0.9942, 0.0154], ["N", 0.6659, 0.1732, 0.0138], ["N", 0.8352, 0.5035, 0.0143], ["N", 0.0011, 0.8409, 0.0137], ["N", 0.9987, 0.3375, 0.0131], ["Ga", 0.1666, 0.6677, 0.0545], ["Ga", 0.3347, 0.0005, 0.0538], ["Ga", 0.1664, 0.1688, 0.0534], ["Ga", 0.3308, 0.4978, 0.0539], ["Ga", 0.5, 0.8354, 0.0539], ["Ga", 0.4987, 0.3327, 0.0548], ["Ga", 0.6668, 0.6675, 0.055], ["Ga", 0.8334, 0.9984, 0.0555], ["Ga", 0.6656, 0.1673, 0.0542], ["Ga", 0.8334, 0.4992, 0.0548], ["Ga", 0.0006, 0.8352, 0.0546], ["Ga", 0.0013, 0.3346, 0.054], ["N", 0.0, 0.5, 0.0679], ["N", 0.1667, 0.8333, 0.0679], ["N", 0.0, 0.0, 0.0679], ["N", 0.1667, 0.3333, 0.0679], ["N", 0.3333, 0.6667, 0.0679], ["N", 0.3333, 0.1667, 0.0679], ["N", 0.5, 0.5, 0.0679], ["N", 0.6667, 0.8333, 0.0679], ["N", 0.5, 0.0, 0.0679], ["N", 0.6667, 0.3333, 0.0679], ["N", 0.8333, 0.6667, 0.0679], ["N", 0.8333, 0.1667, 0.0679], ["Ga", 0.0, 0.5, 0.109], ["Ga", 0.1667, 0.8333, 0.109], ["Ga", 0.0, 0.0, 0.109], ["Ga", 0.1667, 0.3333, 0.109], ["Ga", 0.3333, 0.6667, 0.109], ["Ga", 0.3333, 0.1667, 0.109], ["Ga", 0.5, 0.5, 0.109], ["Ga", 0.6667, 0.8333, 0.109], ["Ga", 0.5, 0.0, 0.109], ["Ga", 0.6667, 0.3333, 0.109], ["Ga", 0.8333, 0.6667, 0.109], ["Ga", 0.8333, 0.1667, 0.109], ["N", 0.1667, 0.6667, 0.1225], ["N", 0.3333, 1.0, 0.1225], ["N", 0.1667, 0.1667, 0.1225], ["N", 0.3333, 0.5, 0.1225], ["N", 0.5, 0.8333, 0.1225], ["N", 0.5, 0.3333, 0.1225], ["N", 0.6667, 0.6667, 0.1225], ["N", 0.8333, 1.0, 0.1225], ["N", 0.6667, 0.1667, 0.1225], ["N", 0.8333, 0.5, 0.1225], ["N", 0.0, 0.8333, 0.1225], ["N", 1.0, 0.3333, 0.1225], ["Ga", 0.1667, 0.6667, 0.1635], ["Ga", 0.3333, 1.0, 0.1635], ["Ga", 0.1667, 0.1667, 0.1635], ["Ga", 0.3333, 0.5, 0.1635], ["Ga", 0.5, 0.8333, 0.1635], ["Ga", 0.5, 0.3333, 0.1635], ["Ga", 0.6667, 0.6667, 0.1635], ["Ga", 0.8333, 1.0, 0.1635], ["Ga", 0.6667, 0.1667, 0.1635], ["Ga", 0.8333, 0.5, 0.1635], ["Ga", 0.0, 0.8333, 0.1635], ["Ga", 1.0, 0.3333, 0.1635], ["N", 0.0, 0.5, 0.177], ["N", 0.1667, 0.8333, 0.177], ["N", 0.0, 0.0, 0.177], ["N", 0.1667, 0.3333, 0.177], ["N", 0.3333, 0.6667, 0.177], ["N", 0.3333, 0.1667, 0.177], ["N", 0.5, 0.5, 0.177], ["N", 0.6667, 0.8333, 0.177], ["N", 0.5, 0.0, 0.177], ["N", 0.6667, 0.3333, 0.177], ["N", 0.8333, 0.6667, 0.177], ["N", 0.8333, 0.1667, 0.177], ["Ga", 0.0, 0.5, 0.218], ["Ga", 0.1667, 0.8333, 0.218], ["Ga", 0.0, 0.0, 0.218], ["Ga", 0.1667, 0.3333, 0.218], ["Ga", 0.3333, 0.6667, 0.218], ["Ga", 0.3333, 0.1667, 0.218], ["Ga", 0.5, 0.5, 0.218], ["Ga", 0.6667, 0.8333, 0.218], ["Ga", 0.5, 0.0, 0.218], ["Ga", 0.6667, 0.3333, 0.218], ["Ga", 0.8333, 0.6667, 0.218], ["Ga", 0.8333, 0.1667, 0.218], ["N", 0.1667, 0.6667, 0.2315], ["N", 0.3333, 1.0, 0.2315], ["N", 0.1667, 0.1667, 0.2315], ["N", 0.3333, 0.5, 0.2315], ["N", 0.5, 0.8333, 0.2315], ["N", 0.5, 0.3333, 0.2315], ["N", 0.6667, 0.6667, 0.2315], ["N", 0.8333, 1.0, 0.2315], ["N", 0.6667, 0.1667, 0.2315], ["N", 0.8333, 0.5, 0.2315], ["N", 0.0, 0.8333, 0.2315], ["N", 1.0, 0.3333, 0.2315], ["H", 0.3333, 1.0, 0.2529], ["H", 0.1667, 0.1667, 0.2529], ["H", 0.3333, 0.5, 0.2529], ["H", 0.5, 0.8333, 0.2529], ["H", 0.6667, 0.6667, 0.2529], ["H", 0.6667, 0.1667, 0.2529], ["H", 0.8333, 0.5, 0.2529], ["H", 0.0, 0.8333, 0.2529], ["H", 1.0, 0.3333, 0.2529], ["O", 0.7832, 0.1219, 0.6266], ["Al", 0.335, 0.9954, 0.6401], ["Al", 0.5565, 0.3339, 0.7825], ["O", 0.6896, 0.2893, 0.7692], ["Al", 0.8575, 0.5115, 0.6415], ["Si", 0.2059, 0.6243, 0.7169], ["N", 0.183, 0.5805, 0.9061], ["O", 0.9035, 0.2421, 0.7652], ["Al", 0.8185, 0.6584, 0.8921], ["O", 0.3446, 0.9734, 0.6742], ["O", 0.1712, 0.0923, 0.7919], ["O", 0.6446, 0.4192, 0.8121], ["O", 0.8493, 0.983, 0.7798], ["O", 0.1228, 0.844, 0.96], ["Al", 0.3229, 0.545, 0.8923], ["Al", 0.1391, 0.4208, 0.8004], ["O", 0.3017, 0.898, 0.875], ["O", 0.9244, 0.5827, 0.6743], ["Al", 0.3566, 0.4555, 0.7473], ["Al", 0.9897, 0.6699, 0.946], ["O", 0.6973, 0.8223, 0.6265], ["O", 0.6929, 0.6062, 0.9167], ["Al", 0.4251, 0.9007, 0.8019], ["O", 0.7131, 0.034, 0.8682], ["O", 0.2708, 0.7953, 0.7251], ["O", 0.363, 0.4682, 0.678], ["Si", 0.1569, 0.005, 0.9481], ["Si", 0.5662, 0.2189, 0.698], ["Al", 0.5429, 0.7431, 0.8473], ["O", 0.5677, 0.6132, 0.8279], ["Al", 0.871, 0.0764, 0.7472], ["O", 0.9404, 0.6112, 0.9113], ["O", 0.7468, 0.5219, 0.866], ["O", 0.9745, 0.8297, 0.7746], ["N", 0.85, 0.6615, 0.7218], ["O", 0.6332, 0.2004, 0.8623], ["Al", 0.0079, 0.7431, 0.8448], ["Al", 0.3172, 0.2876, 0.6943], ["Al", 0.5649, 0.3971, 0.6534], ["Al", 0.6827, 0.0121, 0.947], ["O", 0.2732, 0.3779, 0.8816], ["O", 0.1362, 0.8901, 0.8277], ["Al", 0.2681, 0.1502, 0.7584], ["O", 0.9529, 0.0367, 0.8908], ["Al", 0.8131, 0.9505, 0.8675], ["Al", 0.8866, 0.0996, 0.809], ["N", 0.1135, 0.3362, 0.9543], ["Al", 0.6726, 0.5328, 0.9485], ["O", 0.5633, 0.8036, 0.691], ["O", 0.1806, 0.3923, 0.7656], ["O", 0.6339, 0.1291, 0.6789], ["N", 0.0581, 0.2504, 0.8213], ["O", 0.8814, 0.9622, 0.8307], ["Al", 0.5914, 0.2165, 0.9424], ["N", 0.6908, 0.3439, 0.6333], ["Al", 0.9073, 0.731, 0.6858], ["Al", 0.2992, 0.9984, 0.8477], ["O", 0.4577, 0.6309, 0.9164], ["N", 0.7013, 0.3731, 0.7103], ["O", 0.3028, 0.6134, 0.6288], ["O", 0.0165, 0.5313, 0.6269], ["O", 0.296, 0.2789, 0.732], ["O", 0.8344, 0.1029, 0.9685], ["Al", 0.6982, 0.6735, 0.6437], ["Al", 0.4195, 0.4855, 0.8103], ["O", 0.2138, 0.8192, 0.6268], ["Si", 0.334, 0.2906, 0.8662], ["Al", 0.1741, 0.1771, 0.8239], ["Al", 0.6185, 0.0672, 0.8398], ["O", 0.4932, 0.1035, 0.7235], ["O", 0.5308, 0.558, 0.9637], ["O", 0.2026, 0.6762, 0.6808], ["N", 0.039, 0.5082, 0.7257], ["Al", 0.6179, 0.126, 0.7496], ["O", 0.5007, 0.0471, 0.6251], ["O", 0.8599, 0.7085, 0.8224], ["O", 0.9955, 0.037, 0.6257], ["O", 0.3377, 0.6408, 0.9619], ["N", 0.3195, 0.5769, 0.7258], ["O", 0.6193, 0.8255, 0.9582], ["O", 0.3792, 0.6768, 0.8657], ["Al", 0.1493, 0.9048, 0.7896], ["Al", 0.8394, 0.9582, 0.6475], ["Al", 0.8871, 0.5106, 0.7121], ["O", 0.4233, 0.1773, 0.7714], ["Al", 0.4646, 0.6292, 0.7021], ["O", 0.1632, 0.9988, 0.9154], ["N", 0.5194, 0.5108, 0.6292], ["Al", 0.8266, 0.3054, 0.7905], ["O", 0.073, 0.8524, 0.6989], ["Al", 0.0072, 0.5187, 0.889], ["O", 0.5099, 0.9766, 0.7688], ["Al", 0.3495, 0.4859, 0.642], ["N", 0.6364, 0.3669, 0.9625], ["O", 0.2125, 0.3249, 0.6269], ["O", 0.4761, 0.324, 0.8805], ["N", 0.9174, 0.3462, 0.8753], ["N", 0.2192, 0.1136, 0.8586], ["Al", 0.9386, 0.3129, 0.8392], ["O", 0.2771, 0.1083, 0.6259], ["O", 0.9492, 0.9826, 0.7261], ["O", 0.3034, 0.5441, 0.811], ["N", 0.2571, 0.8295, 0.7852], ["O", 0.0427, 0.5571, 0.9615], ["Al", 0.2528, 0.7263, 0.8762], ["O", 0.7134, 0.0532, 0.7309], ["Al", 0.9956, 0.8485, 0.7358], ["O", 0.3488, 0.3303, 0.8313], ["O", 0.5272, 0.5387, 0.7239], ["O", 0.9842, 0.4355, 0.8078], ["Al", 0.6654, 0.1639, 0.6426], ["O", 0.0782, 0.6436, 0.86], ["Al", 0.9669, 0.1643, 0.9415], ["O", 0.8175, 0.6316, 0.6243], ["O", 0.6858, 0.7763, 0.8691], ["O", 0.5424, 0.8744, 0.8251], ["Al", 0.6741, 0.9875, 0.6955], ["O", 0.9634, 0.8082, 0.8753], ["O", 0.6748, 0.2743, 0.9104], ["Al", 0.7611, 0.1908, 0.8888], ["O", 0.0029, 0.2161, 0.7214], ["O", 0.4447, 0.0353, 0.8264], ["Al", 0.1792, 0.6564, 0.644], ["N", 0.1438, 0.16, 0.6799], ["O", 0.6664, 0.5574, 0.6735], ["Al", 0.6373, 0.3399, 0.8785], ["Al", 0.156, 0.1546, 0.6425], ["O", 0.0234, 0.0279, 0.9586], ["O", 0.8031, 0.1177, 0.9203], ["O", 0.842, 0.6572, 0.9638], ["Al", 0.2249, 0.8482, 0.6941], ["N", 0.8452, 0.0475, 0.6792], ["N", 0.4608, 0.2652, 0.6793], ["Al", 0.0444, 0.3617, 0.7421], ["Al", 0.8791, 0.8574, 0.8011], ["Al", 0.164, 0.5164, 0.943], ["O", 0.8488, 0.811, 0.6624], ["Si", 0.9922, 0.101, 0.6979], ["Al", 0.3365, 0.9225, 0.7531], ["N", 0.5473, 0.0486, 0.9571], ["O", 0.1959, 0.9729, 0.7464], ["Si", 0.4893, 0.667, 0.9481], ["N", 0.7776, 0.1744, 0.8181], ["Al", 0.6681, 0.5251, 0.7119], ["Al", 0.6985, 0.5636, 0.8326], ["O", 0.2994, 0.1236, 0.9623], ["O", 0.4548, 0.4372, 0.777], ["Al", 0.0797, 0.9934, 0.8846]]}, "definitions": "The barrier for holes is the channel's valence edge less the insulator's, and that for electrons is the insulator's conduction edge less the channel's. By our own rule, the glass's valence edge passes over one filled level for every 20 anions, which in oxides usually puts it 0.2 to 0.7 eV under the highest, and with nitrogen can put it further. Its conduction edge passes over up to as many empty levels that are spread over fewer than ten atoms.", "run_times": ["r²SCAN and HSE06 on the channel's crystal (4 atoms): 11 s on 16 vCPUs (Intel Xeon).", "melt, quench and vibrations of the glass with PET-MAD, 6 runs (125 atoms): 1,931 to 3,127 s each on 4 vCPUs (AMD EPYC).", "r²SCAN relaxation of the glass in the DFT code, 6 runs (125 atoms): 85 to 412 s each on 16 vCPUs (AMD EPYC, Intel Xeon).", "levels of the glass in the DFT code, once with HSE06 and twice with dielectric-dependent PBE0, 6 runs (125 atoms): 119 to 422 s each on 16 vCPUs (AMD EPYC, Intel Xeon).", "melt and quench of the insulator on the channel with PET-MAD, 10 runs (316 atoms): 1,594 to 2,667 s each on 16 vCPUs (AMD EPYC).", "r²SCAN relaxation of the stack in the DFT code, 10 runs (406 atoms): 342 to 750 s each on 16 vCPUs (AMD EPYC, Intel Xeon)."]}